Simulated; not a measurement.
{"formula": "ZnInGaO4", "space_group": "R3m", "property": "point defect", "of": {"defect": "Be on In's site"}, "method": {"name": "DD-RSH-CAM supercell at one k-point, with the atoms relaxed from where r²SCAN left them after a search in PBEsol, and corrected for its size, with r²SCAN's changes of energy in a larger supercell of 175 atoms", "program": "VASP 6.6.1, with our DFT code for the band gap and the permittivities, and pydefect 0.10.1 for the correction", "known_error": "Four deep acceptors' levels were 0.4 to 1.2 eV deeper than measured; those tests had no larger supercell and no relaxation in the hybrid. This method failed a later check on impurities of many sorts, though it would have passed without the cases in Ge. It missed 6 of 24 measured levels, and we allowed at most a fifth. With each missed one put at a band edge, it was off by 19% of the gap on average, and a guess of mid-gap by 28%. That leaves out 82 more, which it hadn't settled or hadn't been run for. Of the 17 in hosts other than Ge it missed 3, and was off by 14%, against that guess's 25%."}, "notes": ["Charges from +3 to −1 were calculated, in a supercell of 63 atoms whose images lie 9.9 Å apart. There, at one mean-value k-point, away from Γ, VASP relaxed 26 defect structures with PBEsol, and then, with r²SCAN, the best at each charge that the defect held. A relaxation stops, often at its first step in the second functional, once it is predicted to gain under 4 meV more in the first or 8 meV in the second, and that gain is counted. One that runs out of steps may have up to 50 meV left. The size correction (after Kumagai and Oba) uses a static permittivity of 9.4 to 13.0 by axis.", "This Be has no valence electron left to give once the defect's charge is −1, so at +1 and +3 the further holes are on the host's atoms. Only the nearest neighbours are listed, so longer bonds may be left out.", "The remaining notes are on the crystal's structure and ground state.", "The gap of an oxide of Zn, Cd, In or tetravalent Sn in r²SCAN is often half the real one."], "caution": "Some of these results are doubtful; see the notes after them.", "values": {"host_band_gap_eV": 4.47, "stable_charges": [3, 2, 1, 0, -1], "transition_levels": [{"charges": "+3/+2", "above_valence_band_eV": 1.61, "below_conduction_band_eV": 2.86}, {"charges": "+2/+1", "above_valence_band_eV": 1.97, "below_conduction_band_eV": 2.5}, {"charges": "+1/0", "above_valence_band_eV": 2.15, "below_conduction_band_eV": 2.32}, {"charges": "0/-1", "above_valence_band_eV": 2.21, "below_conduction_band_eV": 2.26}], "capture_of_a_carrier": {"charge_before": 0, "captures": "electron", "zero_phonon_line_eV": 2.26, "relaxation_energy_eV": 1.35, "mean_phonon_energy_meV": 49, "huang_rhys_factor": 27.6, "classical_barrier_to_nonradiative_capture_eV": 0.16, "emission_peak_if_radiative_eV": 0.92, "emission_width_at_300_K_eV": 0.7}}, "structure": {"cell": {"a": 3.311, "c": 25.764}, "sites": [["Zn", "3a", 0, 0, 0], ["In", "3a", 0, 0, 0.2157], ["Ga", "3a", 0, 0, 0.4316], ["O", "3a", 0, 0, 0.0977], ["O", "3a", 0, 0, 0.3553], ["O", "3a", 0, 0, 0.5074], ["O", "3a", 0, 0, 0.9235]], "relaxed_in": "r²SCAN", "starting_structure": "a calculated one from the Materials Project"}, "ground_state": {"method": "r²SCAN", "program": "our DFT code", "energy_above_hull_meV_per_atom": 22, "magnetic_order": "none"}, "notes_on_the_results": {"notes": ["VASP then relaxed the perfect cell and five of the defect's structures in DD-RSH-CAM, on the same lattice. The perfect cell's atoms moved by up to 0.02 Å, which gained 0.05 eV, and the defect's structures were given the same moves beforehand. The valence-band top is the perfect cell's highest level, moved by r²SCAN's step from its k-point to the true top. The gap of 4.47 eV is DD-RSH-CAM's by our DFT code on r²SCAN's structure, plus the 0.05 eV by which relaxing widened it at the cell's k-point. DD-RSH-CAM's share of exact exchange falls from 100% at short range to 24% at long range, which is the inverse of the crystal's electronic permittivity, and is half way between at 0.3 Å.", "With r²SCAN, VASP also relaxed the states that are stable or nearly so in a larger supercell, of 175 atoms whose images lie 12.8 Å apart, and corrected them likewise. That changed their energies by −0.03 eV at +3, +0.03 eV at +2, +0.07 eV at +1, −0.11 eV at 0 and −0.08 eV at −1. DD-RSH-CAM wasn't run in that cell, and its energies at those charges are given the same changes.", "As the Fermi level rises through the gap, the defect's charge goes from +3 to +2, then +1, then 0, then −1. (+3/+2) lies 1.61 eV above the valence-band top and 2.86 eV below the conduction-band bottom. (+2/+1) lies 1.97 eV above the valence-band top and 2.50 eV below the conduction-band bottom. (+1/0) lies 2.15 eV above the valence-band top and 2.32 eV below the conduction-band bottom. (0/−1) lies 2.21 eV above the valence-band top and 2.26 eV below the conduction-band bottom.", "Counting from the valence-band top, the study from r²SCAN's energies, in HSE06's gap of 3.0 eV, has (+3/+2) at 0.19 eV; (+2/0) at 0.85 eV; (0/−1) at 0.98 eV. That puts (+3/+2) 2.82 eV, (+2/0) 2.16 eV and (0/−1) 2.03 eV below HSE06's conduction-band bottom. That study's energy at a charge of 0 isn't plain r²SCAN's, whose self-interaction tends to spread a carrier. The trapped hole's energy is taken from its orbital, as calculated in the same structure without that carrier.", "At a charge of −1, it has 3 O at 1.64 Å, where In had 6 O at 2.18 Å (of which 3 O are now 2.92 Å away), and lies 0.9 Å off the site. At a charge of 0, with one unpaired electron and 86% of the atoms' spin on one O, it has 3 O at 1.61 to 1.65 Å, where In had 6 O at 2.18 Å (of which 3 O are now 2.90 to 2.95 Å away), and lies 0.9 Å off the site. At a charge of +1, it has 4 O at 1.66 to 1.70 Å, where In had 6 O at 2.18 Å (of which 2 O are now 2.58 to 3.15 Å away), and lies 0.7 Å off the site, and one O atom has moved 1.6 Å towards the defect's site, and two O have formed a bond of 1.48 Å. At a charge of +2, with one unpaired electron and 81% of the atoms' spin on one O, it has 4 O at 1.63 to 1.70 Å, where In had 6 O at 2.18 Å (of which 2 O are now 2.53 to 3.03 Å away), and lies 0.7 Å off the site, and one O atom has moved 1.7 Å towards the defect's site, and two O have formed a bond of 1.46 Å. At a charge of +3, it has 4 O at 1.61 to 1.71 Å, where In had 6 O at 2.18 Å (of which 2 O are now 2.62 Å away), and lies 0.8 Å off the site, and one O atom has moved 1.8 Å towards the defect's site, and two O have formed a bond of 1.41 Å.", "The defect's own relaxation in DD-RSH-CAM gained 0.18 eV at +3, 0.18 eV at +2, 0.08 eV at +1, 0.07 eV at 0 and 0.09 eV at −1. With self-interaction taken out, the study in r²SCAN traps a hole 0.98 eV from the valence-band top, at a charge of 0. Methods can differ by half an eV or more on such a carrier, even on one structure.", "At a charge of 0 the defect can capture an electron from the conduction-band bottom, which frees 2.26 eV. The atoms then move, by 3.0 amu^½ Å in mass-weighted distance, and give 1.35 eV to phonons, so the emission peaks at 0.92 eV. Of that relaxation, 0.32 eV is the correction for the cell's size, mostly for the ions' polarisation beyond it. The motion and its forces are only those within the cell. By the forces that set off that motion, the phonons' mean energy is 49 meV, and so the Huang–Rhys factor is 28. That makes the band 0.60 eV wide at half its height in the cold, and 0.70 eV at 300 K. The two states' parabolas cross 0.16 eV up, which is the classical barrier to capture without light. Any error in DD-RSH-CAM's gap passes into these energies. Stiff modes rule the phonons' mean energy, so the Huang–Rhys factor is a lower bound. This hybrid's light wasn't checked against measurement.", "The charges +1 and 0 are stable by 0.09 eV at most, which is within this method's error, so they may not all be stable. In the study in r²SCAN, the last hole at a charge of +3 is bound hardly more deeply, if at all, than one that traps itself in the perfect crystal, which gains perhaps 0.25 eV with its self-interaction avoided. So it may belong or pass to the host, and that charge may not be stable. In our tests on nine oxides of Zn, Cd or main-group metals, DD-RSH-CAM's gap was always wider than the measured one, by 0.7 eV on average. So this gap may be too wide, and levels may lie nearer one edge or both than is given.", "The functionals r²SCAN, HSE06 and DD-RSH-CAM agree that this defect can turn positive (a donor level) or negative (an acceptor level), but not on its charges: in r²SCAN it is stable at a charge of +3, +2, 0 and −1; in HSE06 at +3, +2, +1 and −1; in DD-RSH-CAM at +3, +2, +1, 0 and −1. A level counts here however deep it is, and needn't dope the crystal. Further charges may be stable in r²SCAN. Of the levels that can be compared, (+3/+2) differs most: r²SCAN, HSE06 and DD-RSH-CAM put it 6%, 17% and 36% of the way up their gaps, and differ by 30% of the gap. These results aren't independent: each hybrid starts from r²SCAN's structures and spins and tries no other charge, and r²SCAN takes HSE06's band edges.", "Across a series of dopants on In's site in this crystal, r²SCAN, HSE06 and DD-RSH-CAM only partly agree on the trend of the levels that all three give as values. Among 10 dopants, 23 pairs of those levels have the same charges and lie at least 5% of the gap apart in some functional, and all three put 18 of these pairs in the same order. That leaves out any level that one of them doesn't settle, on which they may agree less. On whether a dopant can turn positive, negative, both or neither anywhere in the gap, they agree for 10 of the 11 whose stable charges all three give."]}, "run_times": {"this_property": ["Our DFT code, r²SCAN DFPT permittivity and Born charges with their ground state (7 atoms, 256 k-points, further k-points of its own for the field's response): 12 s on 16 vCPUs (AMD EPYC).", "Our DFT code, RPA@r²SCAN dielectric matrix at one q-point with its ground state (7 atoms, 16 k-points, 732 empty bands, 150 eV screening cutoff): 9 s on 4 vCPUs (AMD EPYC).", "Our DFT code, DD-RSH-CAM single point (7 atoms, 121 k-points): 15 s on 16 vCPUs (AMD EPYC).", "Our DFT code, DD-RSH-CAM's screened stand-in single point with band energies (7 atoms, 121 k-points, bands at 3 k-points): 36 s on 16 vCPUs (AMD EPYC).", "Our DFT code, r²SCAN single point (7 atoms, 121 k-points): 4 s on 4 vCPUs (AMD EPYC).", "Our DFT code, HSE06 single point with band energies (7 atoms, 121 k-points, bands at 3 k-points): 31 s on 16 vCPUs (AMD EPYC).", "Our DFT code, r²SCAN single point with band energies (7 atoms, 432 k-points, bands at 4 k-points): 5 s on 4 vCPUs (AMD EPYC).", "Our DFT code, r²SCAN DFPT Γ-point phonons, permittivity and Born charges with their ground state (7 atoms, 256 k-points, further k-points of its own for the field's response): 15 s on 16 vCPUs (AMD EPYC).", "pydefect, finite-size charge corrections, 45 runs: 2 to 5 s each on 4 vCPUs, summing to 1.8 min.", "Its runs, timed or not, include those on the perfect crystal, and the semilocal search for the defect's structures."]}}